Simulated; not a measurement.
{"formula": "BaCu2BiSb", "space_group": "P4/nmm", "property": "Bader charges", "method": {"name": "r²SCAN+rVV10, with Bader's analysis of the density", "program": "our DFT code", "known_error": "In our tests on over 100 crystals, our DFT code's and VASP's mean charges of an element differed by 0.01 e in the median, and by about 0.3 e at most, in perchlorates, where our DFT code's match a calculation with all the electrons."}, "notes": ["Sites are numbered by element in the order of the structure's list, and are given only where an element's atoms differ by 0.05 e or more.", "A Bader charge is not an oxidation state: in a salt it's usually smaller, and in an alloy it also counts how the atoms share the space.", "Our own script averages the atoms' charges, and gives any maximum of the density on a bond between two like atoms of a non-metal or metalloid to those atoms.", "Electrons between the atoms, as in an electride, count as an atom's unless the density has a maximum there.", "The values leave out spin–orbit coupling."], "values": {"mean_charges_e": {"Ba": 1.26, "Cu": -0.12, "Bi": -0.31, "Sb": -0.72}, "charges_of_unlike_sites_e": {"Cu1": -0.06, "Cu2": -0.18}, "mean_basin_volumes_Å3": {"Ba": 26.3, "Cu": 17.0, "Bi": 30.2, "Sb": 30.4}}, "structure": {"origin_choice": 2, "cell": {"a": 4.726, "c": 10.831}, "sites": [["Ba", "2c", 0.25, 0.25, 0.2313], ["Cu", "2a", 0.75, 0.25, 0], ["Cu", "2c", 0.25, 0.25, 0.6391], ["Bi", "2b", 0.75, 0.25, 0.5], ["Sb", "2c", 0.25, 0.25, 0.8779]], "relaxed_in": "r²SCAN+rVV10", "starting_structure": "a calculated one from the Open Quantum Materials Database"}, "ground_state": {"method": "r²SCAN+rVV10", "program": "our DFT code", "energy_above_hull_meV_per_atom": 23, "magnetic_order": "none"}, "run_times": {"this_property": ["Our DFT code, r²SCAN+rVV10 single point with Bader charges (10 atoms, 384 k-points): 33 s on 4 vCPUs (AMD EPYC)."]}}